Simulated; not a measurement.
{"formula": "BaCa2ZnO4", "space_group": "Cmcm", "property": "orbital make-up of the electronic states", "method": {"name": "r²SCAN, with Löwdin's projections of the states", "program": "our DFT code", "known_error": "In our tests on 61 crystals, our DFT code and VASP agreed within 0.05 eV on a centre and 1 point on a share nine times in ten, but another choice of orbitals often changes a share by 10 to 60% of itself, and typically moves a centre by 0.1 eV, or by 0.3 for an early metal's d and 0.7 for a metal's p."}, "notes": ["Our DFT code projects the states on free atoms' orbitals, made orthogonal by Löwdin's method, and our own script averages over energy, so counts and shares are approximate.", "A shell's centre is the mean energy of the middle 80% of its filled states, over all its element's atoms, and its marks are the means around their 10% and 90% points. Its count includes its share of the bonds, so a formally empty shell has one too.", "What a shell has below the lowest energy that is counted, as in the 2s bands of N, O and F, is left out, so its count can be short.", "In our tests against measurement (in arXiv:1505.05245 and arXiv:2007.11150), r²SCAN put the d states of Zn and Cd 1.6 to 3.2 eV too high.", "Energies are from the valence-band top, and states are counted down to −12 eV, or −17 for Ba 5p and Zn 3d. A shell may have gaps between its marks, so its centre is a mean and needn't be a level. Weight in a distant band can pull a mark far out, and the centre too.", "The shares of the highest filled and the lowest empty state are means over any states that are degenerate with them. Those within 0.3 eV can differ, since a flatter band nearby can outweigh that state.", "The rest of the states lies in shells that aren't named, such as most elements' outer s, or in no orbital, as between the atoms. Most metals' empty p shells aren't projected on, so their neighbours' counts and shares take in part of that weight.", "The empty d shells of Ba and Ca are projected on for the shares, and not for the counts.", "The d shells of Ba and Ca are wide enough to take in part of the neighbours' states, so their weight in the filled states can be too high.", "These states are calculated without spin–orbit coupling, which would split Ba 5p.", "The remaining notes are on the crystal's structure and ground state.", "The gap in r²SCAN is typically 20 to 30% too narrow, by our tests."], "structure": {"cell": {"a": 3.454, "b": 11.726, "c": 11.747}, "sites": [["Ba", "4c", 0, 0.1065, 0.25], ["Ca", "8f", 0, 0.3695, 0.0438], ["Zn", "4c", 0, 0.8372, 0.25], ["O", "4a", 0, 0, 0], ["O", "4c", 0, 0.4251, 0.25], ["O", "8f", 0, 0.2607, 0.6177]], "relaxed_in": "r²SCAN", "starting_structure": "a calculated one from the Alexandria database"}, "values": {"filled_shells": {"Ba 5p": {"electrons_per_atom": 5.9, "centre_eV": -11.01, "lower_mark_eV": -11.6, "upper_mark_eV": -10.1}, "Zn 3d": {"electrons_per_atom": 9.9, "centre_eV": -4.97, "lower_mark_eV": -5.4, "upper_mark_eV": -2.7}, "O 2p": {"electrons_per_atom": 5.4, "centre_eV": -1.28, "lower_mark_eV": -3.7, "upper_mark_eV": -0.3}}, "shares_within_0.3_eV_of_the_valence_band_top_percent": {"O 2p": 89, "Ca 3d": 4, "Zn 3d": 3, "Ba 5d": 1, "the rest": 3}, "shares_within_0.3_eV_of_the_conduction_band_bottom_percent": {"Ba 5d": 55, "Ca 3d": 14, "O 2p": 7, "Zn 3d": 1, "the rest": 24}, "shares_of_the_highest_filled_state_percent": {"O 2p": 90, "Zn 3d": 6, "Ca 3d": 2, "the rest": 2}, "shares_of_the_lowest_empty_state_percent": {"Ba 5d": 68, "Ca 3d": 21, "O 2p": 1, "Zn 3d": 1, "the rest": 8}}, "ground_state": {"method": "r²SCAN", "program": "our DFT code", "energy_above_hull_meV_per_atom": 24, "magnetic_order": "none"}, "notes_on_the_results": {"notes": ["The highest energy at which Ba 5p holds most of the states is −10.26 eV, and the next band begins 4.70 eV above that."]}, "run_times": {"this_property": ["Our DFT code, r²SCAN single point with density of states, 2 runs (16 atoms, 192 k-points, 1,445-point k-mesh for the density of states): 34 to 36 s each on 16 vCPUs (AMD EPYC).", "Of these, the runs added for the analysis of the shells (methods run: r²SCAN) used 9.6 vCPU-minutes.", "Of these, the runs added for the analysis of the band edges (methods run: r²SCAN) used 9.1 vCPU-minutes.", "A calculation may also rest on runs that weren't added for it."]}}